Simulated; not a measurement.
{"formula": "Cs2HfCl2F4", "space_group": "C2/m", "property": "effective masses", "method": {"name": "r²SCAN+rVV10 without spin–orbit coupling or phonons, as the bare bands' conductivity masses, averaged over each edge's carriers at 300 K", "program": "The DFT code and BoltzTraP2 26.3.1"}, "notes": ["A carrier's mass is the harmonic mean over directions.", "The distance to the next band is the least at one k-point, among the states within 0.1 eV of the edge.", "Coordinates of k are in the reciprocal axes of the conventional cell.", "The remaining notes are on the crystal's structure and ground state.", "The gap of a halide in r²SCAN+rVV10 is typically 25 to 35% too narrow, by our tests."], "caution": "Some of these results are doubtful; see the notes after them.", "values": {"electron_mass_mₑ": 3.8, "electron_masses_by_direction_mₑ": {"along [10−1]": 2.0, "along b": 6.0, "at 23° from the normal to the ab plane": 8.2}, "electron_density_of_states_mass_mₑ": 4.3, "effective_density_of_conduction_states_at_300_K_per_cm3": 2.2e+20, "conduction_bottom_at": "Γ", "distance_to_the_next_conduction_band_eV": 0.0, "hole_mass_mₑ": 3.7, "hole_masses_by_direction_mₑ": {"along b": 1.3, "along [10−1]": 26, "at 24° from the normal to the ab plane": 49}, "hole_density_of_states_mass_mₑ": 7.7, "effective_density_of_valence_states_at_300_K_per_cm3": 5.4e+20, "valence_top_at": "zone-boundary point k = (0, 0, 0.5)", "distance_to_the_next_valence_band_eV": 0.0}, "structure": {"cell": {"a": 12.27, "b": 6.645, "c": 5.251, "beta": 93.71}, "sites": [["Cs", "4i", 0.3595, 0, 0.3231], ["Hf", "2a", 0, 0, 0], ["Cl", "4i", 0.1781, 0, 0.7973], ["F", "8j", 0.0567, 0.218, 0.2321]], "relaxed_in": "r²SCAN+rVV10", "starting_structure": "a calculated one from the Alexandria database"}, "ground_state": {"method": "r²SCAN+rVV10", "program": "dft", "energy_above_hull_meV_per_atom": 57, "magnetic_order": "none"}, "notes_on_the_results": {"on_the_method": {"known_error": "We have no test on bands as narrow as its electrons' and holes', whose masses depend strongly on the functional, and whose real carriers often hop as small polarons."}}, "run_times": {"this_property": ["r²SCAN+rVV10 single point with band energies, 5 runs (9 atoms, 48 k-points): from 5 s (bands at 78 k-points) to 27 s (bands at 320 k-points) on 16 vCPUs (Intel Xeon), summing to 66 s.", "BoltzTraP2, band interpolation and Boltzmann transport (9 atoms, 6 bands, 588 irreducible k-points): 8 s on 4 vCPUs (AMD EPYC).", "Together these used 18 vCPU-minutes."]}}